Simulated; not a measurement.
{"formula": "Ca6Zn2N", "space_group": "Fm-3m", "property": "optical response and colour of a metal", "method": {"name": "r²SCAN", "program": "dft", "known_error": "In our tests on 21 metals, its reflectance near 633 nm missed the measured one by 4 percentage points in the median, but by 19 to 28 in copper, TiN and AuAl₂, and in an earlier test by 38 in VN."}, "notes": ["The spectrum is that of independent particles, without local fields or spin–orbit coupling. The free electrons' damping isn't calculated, but taken as 0.1 eV. The transitions between bands are smeared by 0.1 eV, and their lifetimes, which would smooth peaks and dips, are left out.", "A reflectance is a flat surface's at normal incidence, and the colour is that of its mirror reflection in daylight. They and ε are means over polarisations. The film is free-standing and has that mean ε, and the sunlight is AM1.5G. The sphere is far smaller than the wavelength, and a value for a range is a mean over photon energy. The dip is the lowest clear local minimum from 390 to 750 nm, and its place is only rough.", "These are the figures of the magnetic order that is given, and can change much with that order. The plasma energy and colour can be far off if the moments are false.", "The lowest plasmon is taken as the first energy at which ε₁ rises through zero with an ε₂ under 2, or under 5 if that zero is sharp. The strongest peak of energy loss can lie far higher."], "caution": "The crystal's structure or ground state is in some doubt; see the notes after the results.", "structure": {"cell": {"a": 9.937}, "sites": [["Ca", "24e", 0.2389, 0, 0], ["Zn", "8c", 0.25, 0.25, 0.25], ["N", "4a", 0, 0, 0]], "relaxed_in": "r²SCAN", "starting_structure": "a calculated one from the Alexandria database"}, "values": {"unscreened_plasma_energy_of_free_electrons_eV": 3.51, "lowest_plasmon_eV": 4.0, "interband_onset_eV": null, "width_of_clear_window_above_plasmon_eV": 0.0, "reflectance_percent": {"450 nm": 43, "550 nm": 45, "633 nm": 47, "650 nm": 47}, "permittivity_at_633_nm": {"ε1": -2.4, "ε2": 9.0}, "dip_in_reflectance": {"wavelength_nm": 410, "reflectance_percent": 30}, "interband_ε2": {"0.5 eV": 36, "0.75 eV": 12, "1 eV": 7.5, "1.25 eV": 6.6, "1.5 eV": 15, "2 eV": 8.8, "3 eV": 4.6, "5 eV": 4.7}, "plasmonic_quality_−ε1/ε2_at_633_nm": 0.27, "colour_CIELAB": {"L*": 73, "a*": 3, "b*": 6, "C*": 6}, "sunlight_absorbed_by_an_opaque_piece_percent": 48, "daylight_through_a_10_nm_film_percent": 49, "absorption_of_a_small_sphere_in_water_um2_per_um3": {"400 to 700 nm": 36, "700 to 1350 nm": 12}, "mean_interband_ε2_from_800_to_2500_nm": 13}, "ground_state": {"method": "r²SCAN", "program": "dft", "energy_above_hull_meV_per_atom": 33, "magnetic_order": "ferromagnetic", "kind_of_order_is_decided_in_this_method": false}, "notes_on_the_results": {"notes": ["The mean ε₁ first rises through zero at 1.27 eV, but with an ε₂ of 7.5 that is too damped to count as a plasmon. The lowest zero that is sharp, or has little loss, is the plasmon at 4.00 eV.", "Up to 8 eV, the mean ε₂ of the transitions between bands has local peaks of 16 at 1.6 eV, 6.7 at 4.6 eV and 2.5 at 7.3 eV. It is already over 1 at 0.3 eV, the lowest energy that is looked at, so no onset is given. It is over 1 at the plasmon, so no clear window, in which it would stay under 1, opens there.", "Between 0.5 and 5 eV, a small sphere of it in water absorbs with its most prominent peak at 3.76 eV, where its cross-section for each volume is 81 μm² per μm³ and ε is −1.3 + 3.6i. By 5 eV that cross-section has risen further, to 105. The sphere's plasmon needs ε₁ near −3.5 and a small ε₂.", "The remaining notes are on the crystal's structure and ground state.", "The magnetic order is undecided, since no order with opposed spins was tried. DFT often gives a metal weak moments that the real one lacks, so this one's may not be real."]}, "run_times": {"this_property": ["r²SCAN single point with independent-particle optics (9 atoms, 7×7×7 k-mesh, 144 bands, k·p interpolation between the k-points, spin-polarised): 87 s on 4 vCPUs (AMD EPYC)."]}}